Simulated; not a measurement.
{"formula": "Rb2CdSbH", "space_group": "P2_1/m", "property": "relaxed structure and formation energy", "method": {"name": "r²SCAN+rVV10", "program": "dft"}, "notes": ["A learned potential took the relaxation's first steps, and DFT finished it. No distortion of lower symmetry was looked for, except any that an order of spins or orbitals brings, so the crystal may be unstable against one.", "The values with spin–orbit coupling rest on a further run, with no atom moved. All the others leave it out.", "The hull is built from a list of measured and predicted phases of these elements, in the same method. Most of those were relaxed by a learned potential and then loosely by DFT, which in a few left the potential's cell as it was.", "The formation energy leaves out zero-point energy, which matters with so much hydrogen.", "A label such as Rb1 counts that element's sites, in the structure's order.", "The formation energy is relative to bcc Rb, hcp Cd, rhombohedral Sb and H₂ molecules.", "Our list of phases has no other structure of this formula, so none was compared.", "The gap in r²SCAN+rVV10 is typically 20 to 30% too narrow, by our tests."], "structure": {"cell": {"a": 7.515, "b": 4.746, "c": 9.85, "beta": 108.06}, "sites": [["Rb", "2e", 0.1838, 0.25, 0.4003], ["Rb", "2e", 0.2169, 0.25, 0.9576], ["Cd", "2e", 0.5517, 0.25, 0.7544], ["Sb", "2e", 0.6515, 0.25, 0.2905], ["H", "2e", 0.8123, 0.25, 0.8276]], "relaxed_in": "r²SCAN+rVV10", "before_relaxation": {"source": "a calculated one from the Alexandria database", "space_group": "P2_1/m", "cell": {"a": 7.607, "b": 4.794, "c": 10.356, "beta": 109.38}, "sites": [["Rb", "2e", 0.1904, 0.25, 0.4049], ["Rb", "2e", 0.2206, 0.25, 0.9534], ["Cd", "2e", 0.5545, 0.25, 0.7585], ["Sb", "2e", 0.6524, 0.25, 0.2898], ["H", "2e", 0.8162, 0.25, 0.8322]]}}, "values": {"formation_energy_eV_per_atom": -0.409, "energy_above_hull_meV_per_atom": 14, "cohesive_energy_eV_per_atom": 2.03, "band_gap_eV": 1.7, "gap_is_direct": false, "least_direct_gap_eV": 1.85, "density_g_per_cm3": 4.04, "volume_Å3_per_atom": 33.41, "magnetic_order": "none", "formation_energy_with_spin_orbit_eV_per_atom": -0.41, "band_gap_with_spin_orbit_eV": 1.69, "least_direct_gap_with_spin_orbit_eV": 1.74, "dimensions_of_bonding": 3, "is_polar": false, "nearest_neighbours_Å": {"Cd–H": 1.87, "Cd–Sb": 2.78, "Rb–H": 2.91}, "neighbours": {"Rb1": "2 H at 3.27 Å (93° apart), 3 Cd (2 at 3.71 and 1 at 3.72 Å) and 4 Sb (2 at 3.76, 1 at 3.81 and 1 at 3.99 Å)", "Rb2": "3 H (1 at 2.91 and 2 at 3.23 Å), 3 Cd (1 at 3.67 and 2 at 3.69 Å) and 3 Sb (2 at 3.75 and 1 at 3.85 Å)", "Cd": "1 H at 1.87 Å, 2 Sb at 2.78 Å (Sb–Cd–Sb 117°) and 6 Rb at 3.67 to 3.72 Å", "Sb": "2 Cd at 2.78 Å (117° apart) and 7 Rb at 3.75 to 3.99 Å", "H": "1 Cd at 1.87 Å and 5 Rb (1 at 2.91, 2 at 3.23 and 2 at 3.27 Å) [HCdRb₅ octahedron, uneven bonds, angles 86 to 95°]"}, "lowest_mixture_of_other_formulas": [{"formula": "Rb3CdH5", "space_group": "I4/mcm", "share_of_atoms": 0.36, "formation_energy_eV_per_atom": -0.261, "structure_is_by_analogy": true}, {"formula": "RbCdSb", "space_group": "P4/nmm", "share_of_atoms": 0.36, "formation_energy_eV_per_atom": -0.508, "structure_is_by_analogy": true}, {"formula": "Rb4CdSb2", "space_group": "R-3m", "share_of_atoms": 0.28, "formation_energy_eV_per_atom": -0.524, "structure_is_from": "OQMD"}], "energy_above_that_mixture_meV_per_atom": 14}, "notes_on_the_results": {"notes": ["No moments survive from a start with parallel spins.", "The band gap is indirect, from a point near k = (0.5, 0.35, 0) to the zone-boundary point k = (0.5, 0, 0). The least direct gap lies at the zone-boundary point k = (0.5, 0, 0). Here k is in the reciprocal axes of the conventional cell."], "on_the_method": {"known_error": "On compounds with a large volume per atom in our tests, it missed measured formation enthalpies by 0.06 eV per atom and volumes by 1.7% on average. Its competing phases and elements may have used any of our builds. Put on one zero, their energies agreed within 0.13 meV per atom in nine of ten, but about one magnetic run in fifty ended in another state."}}, "run_times": {"relaxation_and_ground_state": ["The learned potential PET-MAD, first guess at the structure, which DFT may not use (10 atoms): 12 s on 4 vCPUs (AMD EPYC).", "r²SCAN+rVV10 single point, 2 runs (10 atoms): 9 s (24 k-points) and 18 s (36 k-points, spin-polarised) on 4 vCPUs (Intel Xeon).", "r²SCAN+rVV10 single point (10 atoms, 120 k-points): 10 s on 16 vCPUs (Intel Xeon).", "r²SCAN+rVV10 relaxation (10 atoms, 36 k-points, 6 steps): 7 s on 16 vCPUs (AMD EPYC).", "r²SCAN+rVV10 single point with band energies, 2 runs (10 atoms, 36 k-points): 12 s (bands at 73 k-points) and 13 s (bands at 49 k-points) on 16 vCPUs (Intel Xeon).", "r²SCAN+rVV10+SOC single point with band energies (10 atoms, 24 k-points, bands at 15 k-points): 16 s on 16 vCPUs (Intel Xeon).", "Together these used 18 vCPU-minutes."]}}